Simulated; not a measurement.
{"formula": "UPtSn", "space_group": "P-62m", "property": "plasma frequency and Fermi velocity", "method": {"name": "r²SCAN", "program": "The DFT code and BoltzTraP2 26.3.1", "known_error": "In our tests on 28 metals, its plasma frequencies missed the measured ones by 13% in the median and were mostly too high, most of all in the magnets Fe and FeSn, at 1.7 and 2.6 times the measured."}, "notes": ["BoltzTraP2 interpolated the bands from 240 irreducible k-points. The sums over the Fermi surface are at 300 K, without spin–orbit coupling, averaged over magnetic domains. The plasma frequency is Drude's, unscreened. All electrons are taken to have one mean free path λ, which isn't calculated. Correlations that make electrons heavier are left out.", "In reality an actinide's 5f bands are much changed by spin–orbit coupling and by correlation, which are left out, so these figures are only a rough guide wherever those bands reach the Fermi level.", "These are the figures of the magnetic order that is given, and can change much with that order.", "The remaining notes are on the crystal's structure and ground state.", "A partly filled 5f shell has several states in r²SCAN, and a calculation can end in one that is up to 0.1 eV per atom above the lowest, with another gap and another ranking of the magnetic orders. In our tests, r²SCAN's volumes for metals with moments on uranium ran from 4% too small to 7% too large.", "DFT can miss strong correlation in the 5f bands of uranium, so the real states at the Fermi level may be quite different.", "r²SCAN can give a metal moments that are too large, or that the real one lacks, and can choose the wrong order."], "caution": "The crystal's structure or ground state is in some doubt; see the notes after the results.", "values": {"plasma_frequency_eV": 1.82, "rms_fermi_velocity_1e5_m_per_s": 2.41, "resistivity_times_mean_free_path_1e-16_ohm_m2": 37.5, "lowest_plasma_frequency_eV": 1.77, "highest_plasma_frequency_eV": 1.92, "resistivity_times_mean_free_path_along_best_axis_1e-16_ohm_m2": 31.4, "resistivity_times_mean_free_path_along_worst_axis_1e-16_ohm_m2": 41.4}, "structure": {"cell": {"a": 7.549, "c": 4.129}, "sites": [["U", "3f", 0.4081, 0, 0], ["Pt", "1a", 0, 0, 0], ["Pt", "2d", "1/3", "2/3", 0.5], ["Sn", "3g", 0.7468, 0, 0.5]], "relaxed_in": "r²SCAN", "starting_structure": "a calculated one from the Materials Project"}, "ground_state": {"method": "r²SCAN", "program": "dft", "energy_above_hull_meV_per_atom": 16, "magnetic_order": "antiferromagnetic"}, "notes_on_the_results": {"notes": ["The plasma frequency is 1.77 eV in the ab plane and 1.92 along c, with a root mean square of 1.82. On their own k-mesh, these sums have 0.49 states per eV and atom at the Fermi level.", "The resistivity times λ is 41.4 × 10⁻¹⁶ Ω m² in the ab plane and 31.4 along c, with a harmonic mean of 37.5.", "The remaining notes are on the crystal's structure and ground state.", "The crystal lies 16 meV per atom above another structure of this formula, a measured one (COD 1522661) in space group F-43m.", "The ground state's moments on uranium are the spins alone, without the orbital moments that spin–orbit coupling brings. The real moments on uranium, and their order, may be quite different, and in many such metals they vanish.", "In its magnetic order, a distortion shifts atoms by up to 0.04 Å, which is averaged out in the structure that is given.", "Spin–orbit coupling takes the ground state's density of states at the Fermi level from 0.52 to 0.70 per eV per atom. So large a change may come from a sharp peak, and is then unreliable."]}, "run_times": {"this_property": ["r²SCAN single point with band energies, 5 runs (18 atoms, 294 k-points, spin-polarised): from 5.0 min (bands at 39 k-points) to 17 min (bands at 320 k-points) on 16 vCPUs (AMD EPYC), summing to 51 min.", "BoltzTraP2, band interpolation and Boltzmann transport, 3 runs (18 atoms, 26 bands): from 6 s (39 irreducible k-points) to 6 s (240 irreducible k-points) on 4 vCPUs (Intel Xeon), summing to 18 s.", "Together these used 14 vCPU-hours."]}}